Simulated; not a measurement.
{"formula": "Ta4Pd3Te16", "space_group": "C2/m", "property": "orbital make-up of the electronic states", "method": {"name": "r²SCAN+rVV10, with Löwdin's projections of the states", "program": "our DFT code", "known_error": "In our tests on 61 crystals, our DFT code and VASP agreed within 0.05 eV on a centre and 1 point on a share nine times in ten, but another choice of orbitals often changes a share by 10 to 60% of itself, and typically moves a centre by 0.1 eV, or by 0.3 for an early metal's d and 0.7 for a metal's p."}, "notes": ["Our DFT code projects the states on free atoms' orbitals, made orthogonal by Löwdin's method, and our own script averages over energy, so counts and shares are approximate.", "A shell's centre is the mean energy of the middle 80% of its filled states, over all its element's atoms, and its marks are the means around their 10% and 90% points. Its count includes its share of the bonds, so a formally empty shell has one too.", "Energies are from the Fermi level, and states are counted down to −12 eV, or −17 for Ta 5d, Te 5s and Te 5p. A shell may have gaps between its marks, so its centre is a mean and needn't be a level. Weight in a distant band can pull a mark far out, and the centre too.", "Densities of states are of both spins, and are converged to about 5%, except beside narrow peaks and in dips. Those at the Fermi level are averaged over about 0.1 eV, so beside a steep edge they take in its tail.", "The rest of the states lies in shells that aren't named, such as most elements' outer s, or in no orbital, as between the atoms. Most metals' empty p shells aren't projected on, so their neighbours' counts and shares take in part of that weight.", "These states are calculated without spin–orbit coupling, which would split Ta 5d and Te 5p."], "values": {"filled_shells": {"Pd 4d": {"electrons_per_atom": 9.2, "centre_eV": -3.69, "lower_mark_eV": -5.2, "upper_mark_eV": -2.0}, "Ta 5d": {"electrons_per_atom": 4.0, "centre_eV": -2.9, "lower_mark_eV": null, "upper_mark_eV": -0.9}, "Te 5s": {"electrons_per_atom": 1.8, "centre_eV": -11.46, "lower_mark_eV": -12.7, "upper_mark_eV": -6.9}, "Te 5p": {"electrons_per_atom": 4.1, "centre_eV": -3.17, "lower_mark_eV": -5.6, "upper_mark_eV": -1.0}}, "states_at_the_fermi_level_per_eV_per_atom": 0.38, "mean_states_per_eV_per_atom_in_ranges_from_the_fermi_level": {"−1.5 to 0 eV": 0.52, "−0.3 to 0 eV": 0.34, "0 to 0.3 eV": 0.22, "0 to 1.5 eV": 0.44}, "shares_at_the_fermi_level_percent": {"Te 5p": 61, "Ta 5d": 17, "Pd 4d": 14, "Te 5s": 3, "the rest": 4}, "states_at_the_fermi_level_per_eV_per_atom_of_its_element": {"Pd 4d": 0.41, "Ta 5d": 0.38, "Te 5s": 0.016, "Te 5p": 0.33}}, "structure": {"cell": {"a": 21.53, "b": 3.769, "c": 17.814, "beta": 119.92}, "sites": [["Pd", "2a", 0, 0, 0], ["Pd", "4i", 0.1698, 0, 0.6938], ["Ta", "4i", 0.2918, 0, 0.4173], ["Ta", "4i", 0.4172, 0, 0.1496], ["Te", "4i", 0.0193, 0, 0.2657], ["Te", "4i", 0.0998, 0, 0.5167], ["Te", "4i", 0.1228, 0, 0.9858], ["Te", "4i", 0.1881, 0, 0.8678], ["Te", "4i", 0.2249, 0, 0.2457], ["Te", "4i", 0.3097, 0, 0.5912], ["Te", "4i", 0.4255, 0, 0.3174], ["Te", "4i", 0.4584, 0, 0.8774]], "relaxed_in": "r²SCAN+rVV10", "starting_structure": "a measured one from the Crystallography Open Database"}, "ground_state": {"method": "r²SCAN+rVV10", "program": "our DFT code", "energy_above_hull_meV_per_atom": 0, "magnetic_order": "none"}, "notes_on_the_results": {"notes": ["Part of Ta 5d lies far down, among the s bands, which pull its lower mark down to −7.9 eV, so that isn't given as a value.", "Within 1.5 eV of the Fermi level the density of states, per eV and atom and averaged over about 0.1 eV, is highest (0.79) at the lower end of that range. Within 1.5 eV of the Fermi level it is lowest (0.17) at +0.25 eV."]}, "run_times": {"this_property": ["Our DFT code, r²SCAN+rVV10 single point with density of states (23 atoms, 10×10×10 k-mesh, 18×18×18 k-mesh for the density of states): 35 min on 16 vCPUs (AMD EPYC)."]}}